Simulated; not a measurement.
{"formula": "C8H14Cl2N10", "space_group": "P-1", "property": "Bader charges", "method": {"name": "r²SCAN+rVV10, with Bader's analysis of the density", "program": "our DFT code", "known_error": "In our tests on over 100 crystals, our DFT code's and VASP's mean charges of an element differed by 0.01 e in the median, and by about 0.3 e at most, in perchlorates, where our DFT code's match a calculation with all the electrons."}, "notes": ["Sites are numbered by element in the order of the structure's list, and are given only where an element's atoms differ by 0.05 e or more.", "A Bader charge is not an oxidation state: in a salt it's usually smaller, and in an alloy it also counts how the atoms share the space.", "Our own script averages the atoms' charges, and gives any maximum of the density on a bond between two like atoms of a non-metal or metalloid to those atoms.", "The remaining notes are on the crystal's structure and ground state.", "In a crystal of molecules, the gap in r²SCAN+rVV10 was typically 35 to 45% narrower than by G₀W₀ in our tests."], "structure": {"cell": {"a": 6.448, "b": 7.008, "c": 8.452, "alpha": 99.04, "beta": 105.66, "gamma": 116.19}, "sites": [["C", "2i", 0.0137, 0.2934, 0.0966], ["C", "2i", 0.0226, 0.9687, 0.4246], ["C", "2i", 0.1469, 0.2055, 0.896], ["C", "2i", 0.1643, 0.1364, 0.7343], ["H", "2i", 0.0702, 0.6164, 0.6984], ["H", "2i", 0.2132, 0.013, 0.4438], ["H", "2i", 0.2597, 0.7602, 0.2843], ["H", "2i", 0.3045, 0.7149, 0.9041], ["H", "2i", 0.3511, 0.1716, 0.7485], ["H", "2i", 0.3568, 0.3853, 0.2981], ["H", "2i", 0.3924, 1.0084, 0.2556], ["N", "2i", 0.0531, 0.7872, 0.077], ["N", "2i", 0.1286, 0.6735, 0.8298], ["N", "2i", 0.2447, 0.3286, 0.1689], ["N", "2i", 0.2839, 0.8385, 0.1922], ["N", "2i", 0.3296, 0.2757, 0.0464], ["Cl", "2i", 0.3384, 0.6569, 0.5268]], "relaxed_in": "r²SCAN+rVV10", "starting_structure": "a measured one from the Crystallography Open Database"}, "values": {"mean_charges_e": {"C": 0.68, "H": 0.38, "N": -0.93, "Cl": -0.78}, "charges_of_unlike_sites_e": {"C1": 1.74, "C2": 0.01, "C3": 0.99, "C4": -0.01, "H1": 0.52, "H2": 0.09, "H3": 0.45, "H4": 0.51, "H5": 0.11, "H6": 0.54, "H7": 0.45, "N1": -0.94, "N2": -1.33, "N3": -0.89, "N4": -0.73, "N5": -0.73}, "mean_basin_volumes_Å3": {"C": 8.5, "H": 3.5, "N": 13.2, "Cl": 32.0}}, "ground_state": {"method": "r²SCAN+rVV10", "program": "our DFT code", "energy_above_hull_meV_per_atom": 231, "magnetic_order": "none"}, "run_times": {"this_property": ["Our DFT code, r²SCAN+rVV10 single point with Bader charges (34 atoms, 140 k-points): 42 s on 16 vCPUs (Intel Xeon)."]}}